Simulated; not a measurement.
{"formula": "Mg2AgAu5", "space_group": "I4/mmm", "property": "Bader charges", "method": {"name": "r²SCAN, with Bader's analysis of the density", "program": "our DFT code", "known_error": "In our tests on over 100 crystals, our DFT code's and VASP's mean charges of an element differed by 0.01 e in the median, and by about 0.3 e at most, in perchlorates, where our DFT code's match a calculation with all the electrons."}, "notes": ["Sites are numbered by element in the order of the structure's list, and are given only where an element's atoms differ by 0.05 e or more.", "A Bader charge is not an oxidation state: in a salt it's usually smaller, and in an alloy it also counts how the atoms share the space.", "Our own script averages the atoms' charges, and gives any maximum of the density on a bond between two like atoms of a non-metal or metalloid to those atoms.", "Electrons between the atoms, as in an electride, count as an atom's unless the density has a maximum there.", "The values leave out spin–orbit coupling."], "structure": {"cell": {"a": 5.865, "c": 8.038}, "sites": [["Mg", "4c", 0, 0.5, 0], ["Ag", "2a", 0, 0, 0], ["Au", "2b", 0, 0, 0.5], ["Au", "8f", 0.25, 0.25, 0.25]], "relaxed_in": "r²SCAN", "starting_structure": "a calculated one from the Alexandria database"}, "values": {"mean_charges_e": {"Mg": 1.64, "Ag": -0.12, "Au": -0.63}, "charges_of_unlike_sites_e": {"Au1": -0.51, "Au2": -0.66}, "mean_basin_volumes_Å3": {"Mg": 5.7, "Ag": 18.0, "Au": 21.8}}, "ground_state": {"method": "r²SCAN", "program": "our DFT code", "energy_above_hull_meV_per_atom": 21, "magnetic_order": "none"}, "notes_on_the_results": {"notes": ["The remaining notes are on the crystal's structure and ground state.", "The crystal's relaxation began in space group Fmmm with 8 atoms in the primitive cell, and ended within 0.03 Å of the higher symmetry of space group I4/mmm."]}, "run_times": {"this_property": ["Our DFT code, r²SCAN single point with Bader charges (8 atoms, 9×9×9 k-mesh): 21 s on 4 vCPUs (AMD EPYC)."]}}